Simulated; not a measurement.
{"formula": "MgMn2O8", "space_group": "P-3m1", "property": "large polarons", "method": {"name": "r²SCAN+rVV10, by Fröhlich's model and Feynman's solution of it, from the band masses, the Born charges and the vibrations at Γ, with the response to a field in r²SCAN", "program": "dft", "known_error": "In our tests on six simple semiconductors and halides, the electrons' coupling lay within 20% of the value that follows from measurements in five (listed by Devreese, arXiv:cond-mat/0004497) and was half of it in CuCl (whose measured phonon we took from memory), and holes, edges of d or f bands and compounds of Pb, Bi or Po weren't tested."}, "notes": ["Masses are in electron masses, at the polar phonons' energy from each band edge, and α is the Fröhlich coupling. The model leaves out short-range forces, which can trap a carrier whatever its α.", "Here k is in the reciprocal vectors of the cell that is given.", "The remaining notes are on the crystal's structure and ground state.", "The gap in r²SCAN+rVV10 is typically 20 to 30% too narrow, by our tests."], "caution": "Some of these results are doubtful; see the notes after them.", "structure": {"cell": {"a": 5.574, "c": 5.322}, "sites": [["Mg", "1a", 0, 0, 0], ["Mn", "2d", "1/3", "2/3", 0.3129], ["O", "2d", "1/3", "2/3", 0.6073], ["O", "6i", 0.1763, 0.8237, 0.2164]], "relaxed_in": "r²SCAN+rVV10", "starting_structure": "a guess, made by putting other elements into another crystal's structure, and relaxing or resizing it with learned potentials"}, "values": {"electron_frohlich_coupling": null, "electron_polaron_binding_meV": null, "electron_polaron_mass_m_e": null, "hole_frohlich_coupling": null, "hole_polaron_binding_meV": null, "hole_polaron_mass_m_e": null, "mean_longitudinal_polar_phonon_meV": null}, "ground_state": {"method": "r²SCAN+rVV10", "program": "dft", "energy_above_hull_meV_per_atom": 224, "magnetic_order": "none"}, "notes_on_the_results": {"notes": ["A vibration at Γ is imaginary, at 46i cm⁻¹, so the crystal would distort. That vibration's kinetic energy is 91% O.", "ε∞ is 3.51. What follows is for the undistorted crystal, and leaves out any vibration that stays imaginary with the long wave's own field. By the others, 1/ε∞ − 1/ε₀, as a mean over directions, is 0.120. The longitudinal polar modes that screen most lie between 43 and 131 meV. One mean stands for them only roughly. Of all this, only ε∞ counts as a value.", "Electrons, at A: the conductivity mass is 3.6, and α uses ⟨√m⟩² = 3.4, over 2 bands. Summed over the polar modes, α is 3.65, and with a mean phonon of 56 meV the length √(ħ/2mω) is 4.5 Å. The polaron is bound by 214 meV, and its mass is 8.6. The bands' mixing, which is left out, would make the polaron heavier. By direction and band, the masses run from about 1.7 to 8.0 or more, so one mass stands for them only roughly. So heavy a carrier, with so short a length, may really be a small polaron, which this model doesn't describe. None of these numbers for the electrons counts as a value, since the crystal would distort.", "Holes, at a point near k = (0, 0.23, 0.16): the conductivity mass is 2.6, and α uses ⟨√m⟩² = 3.5. Summed over the polar modes, α is 3.70, and with a mean phonon of 56 meV the length √(ħ/2mω) is 4.4 Å. The polaron is bound by 216 meV, and its mass is 8.3. With the band's anisotropy, the coupling is taken to add to the polaron's mass as α = 4.62 would in a round band. By direction and band, the masses run from about 1.8 to 17 or more, so one mass stands for them only roughly. So heavy a carrier, with so short a length, may really be a small polaron, which this model doesn't describe. None of these numbers for the holes counts as a value, since the crystal would distort.", "The remaining notes are on the crystal's structure and ground state.", "The crystal's relaxation moved far from the starting structure."]}, "run_times": {"this_property": ["r²SCAN+rVV10 finite-difference Γ-point phonons with their ground state (11 atoms, 5×5×5 k-mesh): 27 s on 16 vCPUs (AMD EPYC).", "r²SCAN DFPT permittivity and Born charges with their ground state (11 atoms, 5×5×5 k-mesh, further k-points of its own for the field's response): 13 s on 16 vCPUs (AMD EPYC).", "r²SCAN+rVV10 single point with band energies, 2 runs (11 atoms, 80 k-points): 5 s (bands at 1 k-point) and 9 s (bands at 56 k-points) on 4 vCPUs (AMD EPYC).", "r²SCAN+rVV10 single point with band energies (11 atoms, 80 k-points, bands at 197 k-points): 5 s on 16 vCPUs (AMD EPYC).", "Together these used 13 vCPU-minutes."]}}